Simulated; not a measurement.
{"material": "Cu₃Au(111) on B-ended HfB₂(0001) (aluminium diboride structure)", "family": "metal films on borides", "design": {"metal": "Cu3Au(111)", "substrate": "HfB2(0001):B"}, "interface": "Cu₃Au(111) on B-ended HfB₂(0001) (aluminium diboride structure)", "metal_structure": "L1₂", "model": "A clean film on a clean face, at 0 K. It is strained to a common cell with at least six of its atoms to a layer, and never to a smaller one or a multiple of that, even where the two lattices match, so it usually meets the face at many different sites. The work of adhesion is the work to part them, or twice the metal's surface energy if that is less. The contact angle follows from it by the Young–Dupré equation.", "method": "r²SCAN+rVV10 with PAW at 450 eV, in the DFT code. The learned potential PET-MAD searched for the face's reconstruction and the film's placing, and DFT relaxed the lowest that it found, with the ceramic's lower half held and the film's outer layers rigid. There is no dipole correction. Each material's crystal and surface energy, and an insulator's band edges, were calculated once beforehand, and aren't among this design's timed runs.", "check_against_measurements": {"summary": "The work of adhesion was compared with published wetting, mostly read at second hand (Samsonov 1973, Passerone 2006 and 2007, and others). Nearly all is of liquid drops, whose works were divided by 0.78, the median ratio of the liquids' measured tensions to the calculated surface energies. On 18 pairs, changes were 1.21 J/m² off, against 1.36 for predicting none. All 18 were calculated to wet fully, though 13 were measured at over 90°, perhaps on oxidised faces. Each value is then twice the metal's surface energy, whatever the substrate. With one disputed pair, Cu on TiB₂, the method is no better than predicting no change. The height is unchecked. Those pairs are all on TiB₂, ZrB₂ and HfB₂, so the other borides are unchecked, as are films of Sb, Bi and compounds.", "properties": {"work of adhesion": {"bar": "missed, with an error in a change of 1.21 J/m² where at most 0.45 was allowed, and 55% of signs right where 80% were needed", "least_change_taken_as_resolved": "1.3 J/m²"}}}, "warnings": ["The film is perfectly ordered, and none of its elements is let gather at a face. Its contact angle is only formal."], "work_of_adhesion_J_per_m2": 3.26, "work_to_part_J_per_m2": 3.72, "work_to_part_before_sides_relax_J_per_m2": 4.09, "work_to_part_by_PET_MAD_J_per_m2": 2.85, "given_back_as_sides_relax_J_per_m2": {"film": 0.28, "ceramic": 0.08}, "contact_angle_degrees": 0, "metal_surface_energy_J_per_m2": 1.63, "ceramic_surface_energy_mean_of_both_faces_J_per_m2": 4.41, "first_layer_above_highest_ceramic_atom_angstrom": 1.85, "first_layer_to_nearest_ceramic_atom": {"Au–Hf": {"least_angstrom": 4.12, "mean_angstrom": 4.15, "film_atoms": 5, "film_atoms_near_the_least": 5, "near_means_within_angstrom": 0.35}, "Au–B": {"least_angstrom": 2.25, "mean_angstrom": 2.29, "film_atoms": 5, "film_atoms_near_the_least": 5, "near_means_within_angstrom": 0.35}, "Cu–Hf": {"least_angstrom": 3.03, "mean_angstrom": 3.69, "film_atoms": 15, "film_atoms_near_the_least": 4, "near_means_within_angstrom": 0.35}, "Cu–B": {"least_angstrom": 2.11, "mean_angstrom": 2.16, "film_atoms": 15, "film_atoms_near_the_least": 15, "near_means_within_angstrom": 0.35}}, "in_the_top_angstrom_of_a_cell_of_the_bare_face": "2 B", "area_angstrom2": 119.0, "film_principal_strains": [0.0686, -0.069], "angle_as_laid_between_film_shortest_in_plane_bond_and_face_shortest_repeat_degrees": 23.4, "k_mesh": [5, 1, 1], "crystals": ["Cu₃Au is indexed in Pm-3m, with a = 3.716 Å, as DFT relaxed it. It started from the Crystallography Open Database's entry 9013496, which PET-MAD relaxed first."], "structure_relaxed_by_PET_MAD": {"cell_angstrom": [[0.0, 5.425, 0.0], [-21.926, 0.0, 0.0], [0.0, 0.0, 28.076]], "elements": ["Hf", "Hf", "Hf", "Hf", "Hf", "Hf", "Hf", "Hf", "Hf", "Hf", "Hf", "Hf", "Hf", "Hf", "B", "B", "B", "B", "B", "B", "B", "B", "B", "B", "B", "B", "B", "B", "B", "B", "B", "B", "B", "B", "B", "B", "B", "B", "B", "B", "B", "B", "Hf", "Hf", "Hf", "Hf", "Hf", "Hf", "Hf", "Hf", "Hf", "Hf", "Hf", "Hf", "Hf", "Hf", "B", "B", "B", "B", "B", "B", "B", "B", "B", "B", "B", "B", "B", "B", "B", "B", "B", "B", "B", "B", "B", "B", "B", "B", "B", "B", "B", "B", "Hf", "Hf", "Hf", "Hf", "Hf", "Hf", "Hf", "Hf", "Hf", "Hf", "Hf", "Hf", "Hf", "Hf", "B", "B", "B", "B", "B", "B", "B", "B", "B", "B", "B", "B", "B", "B", "B", "B", "B", "B", "B", "B", "B", "B", "B", "B", "B", "B", "B", "B", "Cu", "Cu", "Cu", "Cu", "Cu", "Cu", "Cu", "Cu", "Cu", "Cu", "Cu", "Cu", "Cu", "Cu", "Cu", "Au", "Au", "Au", "Au", "Au", "Cu", "Cu", "Cu", "Cu", "Cu", "Cu", "Cu", "Cu", "Cu", "Cu", "Cu", "Cu", "Cu", "Cu", "Cu", "Au", "Au", "Au", "Au", "Au", "Cu", "Cu", "Cu", "Cu", "Cu", "Cu", "Cu", "Cu", "Cu", "Cu", "Cu", "Cu", "Cu", "Cu", "Cu", "Au", "Au", "Au", "Au", "Au", "Cu", "Cu", "Cu", "Cu", "Cu", "Cu", "Cu", "Cu", "Cu", "Cu", "Cu", "Cu", "Cu", "Cu", "Cu", "Au", "Au", "Au", "Au", "Au"], "positions_angstrom": [[-18.794, 0.0, 5.5], [-20.36, 2.713, 5.5], [-15.662, 0.0, 5.5], [-17.228, 2.713, 5.5], [-12.529, 0.0, 5.5], [-14.095, 2.713, 5.5], [-9.397, 0.0, 5.5], [-10.963, 2.713, 5.5], [-6.264, 0.0, 5.5], [-7.831, 2.713, 5.5], [-3.132, 0.0, 5.5], [-4.698, 2.713, 5.5], [0.0, 0.0, 5.5], [-1.566, 2.713, 5.5], [-18.793, 1.808, 7.176], [-20.36, 4.521, 7.176], [-15.661, 1.808, 7.176], [-17.227, 4.521, 7.176], [-12.529, 1.808, 7.176], [-14.095, 4.521, 7.176], [-9.396, 1.808, 7.176], [-10.962, 4.521, 7.176], [-6.264, 1.808, 7.176], [-7.83, 4.521, 7.176], [-3.132, 1.808, 7.176], [-4.698, 4.521, 7.176], [-21.926, 1.808, 7.176], [-1.566, 4.521, 7.176], [-17.228, 0.905, 7.176], [-18.794, 3.617, 7.176], [-14.096, 0.905, 7.176], [-15.662, 3.617, 7.176], [-10.964, 0.905, 7.176], [-12.53, 3.617, 7.176], [-7.831, 0.905, 7.176], [-9.398, 3.617, 7.176], [-4.699, 0.905, 7.176], [-6.265, 3.617, 7.176], [-1.567, 0.905, 7.176], [-3.133, 3.617, 7.176], [-20.361, 0.905, 7.176], [-0.0, 3.617, 7.176], [-18.794, 0.0, 8.914], [-20.36, 2.713, 8.914], [-15.662, 0.0, 8.914], [-17.228, 2.713, 8.914], [-12.529, 0.0, 8.914], [-14.096, 2.713, 8.914], [-9.397, 0.0, 8.914], [-10.963, 2.713, 8.914], [-6.265, 0.0, 8.914], [-7.831, 2.713, 8.914], [-3.132, 0.0, 8.914], [-4.698, 2.713, 8.914], [0.0, 0.0, 8.914], [-1.566, 2.713, 8.914], [-18.791, 1.809, 10.662], [-20.358, 4.524, 10.661], [-15.661, 1.807, 10.66], [-17.225, 4.521, 10.66], [-12.526, 1.807, 10.66], [-14.094, 4.52, 10.656], [-9.399, 1.806, 10.661], [-10.961, 4.52, 10.661], [-6.265, 1.807, 10.659], [-7.831, 4.518, 10.661], [-3.131, 1.809, 10.653], [-4.701, 4.519, 10.658], [0.005, 1.812, 10.659], [-1.562, 4.524, 10.656], [-17.224, 0.904, 10.658], [-18.791, 3.62, 10.661], [-14.094, 0.904, 10.657], [-15.66, 3.617, 10.659], [-10.959, 0.905, 10.662], [-12.526, 3.617, 10.657], [-7.832, 0.903, 10.663], [-9.398, 3.615, 10.661], [-4.7, 0.904, 10.658], [-6.264, 3.616, 10.658], [-1.563, 0.907, 10.654], [-3.132, 3.617, 10.654], [-20.358, 0.906, 10.66], [0.007, 3.622, 10.659], [-18.788, 0.008, 12.393], [-20.344, 2.722, 12.403], [-15.655, -0.003, 12.41], [-17.226, 2.713, 12.396], [-12.526, 0.002, 12.386], [-14.094, 2.715, 12.383], [-9.392, -0.004, 12.408], [-10.968, 2.718, 12.417], [-6.272, -0.004, 12.395], [-7.83, 2.713, 12.393], [-3.132, 0.005, 12.372], [-4.698, 2.709, 12.406], [0.0, 0.015, 12.414], [-1.56, 2.723, 12.375], [-18.762, 1.805, 14.17], [-20.356, 4.533, 14.03], [-15.649, 1.808, 14.06], [-17.243, 4.528, 14.106], [-12.534, 1.811, 14.104], [-14.078, 4.514, 14.085], [-9.394, 1.8, 14.044], [-10.964, 4.538, 14.106], [-6.285, 1.794, 14.094], [-7.82, 4.511, 14.126], [-3.119, 1.803, 14.04], [-4.684, 4.527, 14.076], [-21.911, 1.859, 14.119], [-1.572, 4.515, 14.094], [-17.219, 0.9, 14.066], [-18.797, 3.633, 14.1], [-14.069, 0.908, 14.078], [-15.663, 3.601, 14.081], [-10.96, 0.912, 14.038], [-12.554, 3.626, 14.108], [-7.856, 0.909, 14.15], [-9.387, 3.584, 14.129], [-4.712, 0.87, 14.107], [-6.262, 3.613, 14.04], [-1.586, 0.933, 14.052], [-3.109, 3.638, 14.063], [-20.345, 0.911, 14.101], [0.003, 3.628, 14.062], [-8.996, 4.557, 16.006], [-4.557, 8.078, 15.423], [-22.214, 5.632, 15.559], [-17.856, 8.953, 16.018], [-13.426, 6.769, 16.09], [-11.22, 8.462, 15.731], [-6.767, 6.426, 16.064], [-24.315, 4.169, 16.096], [-19.956, 7.377, 16.001], [-15.597, 5.341, 15.508], [-8.997, 7.432, 16.106], [-4.587, 5.358, 16.124], [-22.163, 8.46, 16.1], [-17.777, 6.36, 16.14], [-13.415, 4.205, 16.147], [-11.147, 5.774, 16.228], [-6.694, 9.1, 16.294], [-24.348, 6.88, 16.282], [-20.024, 4.688, 16.281], [-15.567, 8.032, 16.248], [-10.447, 7.09, 18.314], [-6.034, 4.986, 18.342], [-23.6, 8.19, 18.34], [-19.209, 6.004, 18.328], [-14.823, 3.832, 18.353], [-12.646, 5.45, 18.315], [-8.269, 8.686, 18.298], [-3.882, 6.52, 18.339], [-21.455, 4.299, 18.329], [-17.042, 7.607, 18.316], [-10.46, 4.322, 18.24], [-6.076, 7.618, 18.3], [-23.63, 5.422, 18.281], [-19.242, 8.664, 18.26], [-14.852, 6.512, 18.239], [-12.637, 8.156, 18.19], [-8.278, 5.958, 18.203], [-3.916, 3.764, 18.166], [-21.456, 6.986, 18.167], [-17.019, 4.885, 18.17], [-11.97, 4.093, 20.431], [-7.585, 7.348, 20.431], [-25.126, 5.178, 20.431], [-20.74, 8.434, 20.431], [-16.355, 6.263, 20.431], [-9.777, 5.721, 20.431], [-5.392, 8.976, 20.431], [-22.933, 6.806, 20.431], [-18.548, 4.636, 20.431], [-14.163, 7.891, 20.431], [-11.97, 6.806, 20.431], [-7.585, 4.636, 20.431], [-25.126, 7.891, 20.431], [-20.74, 5.721, 20.431], [-16.355, 8.976, 20.431], [-9.777, 8.434, 20.431], [-5.392, 6.263, 20.431], [-22.933, 4.093, 20.431], [-18.548, 7.348, 20.431], [-14.163, 5.178, 20.431], [-9.046, 4.455, 22.576], [-4.661, 7.71, 22.576], [-22.202, 5.54, 22.576], [-17.817, 8.795, 22.576], [-13.432, 6.625, 22.576], [-11.239, 8.253, 22.576], [-6.854, 6.083, 22.576], [-24.395, 3.912, 22.576], [-20.01, 7.168, 22.576], [-15.624, 4.998, 22.576], [-9.046, 7.168, 22.576], [-4.661, 4.997, 22.576], [-22.202, 8.253, 22.576], [-17.817, 6.082, 22.576], [-13.432, 3.912, 22.576], [-11.239, 5.54, 22.576], [-6.854, 8.795, 22.576], [-24.395, 6.625, 22.576], [-20.01, 4.455, 22.576], [-15.624, 7.71, 22.576]]}, "structure_relaxed_by_DFT": {"cell_angstrom": [[0.0, 5.425, 0.0], [-21.926, 0.0, 0.0], [0.0, 0.0, 28.076]], "elements": ["Hf", "Hf", "Hf", "Hf", "Hf", "Hf", "Hf", "Hf", "Hf", "Hf", "Hf", "Hf", "Hf", "Hf", "B", "B", "B", "B", "B", "B", "B", "B", "B", "B", "B", "B", "B", "B", "B", "B", "B", "B", "B", "B", "B", "B", "B", "B", "B", "B", "B", "B", "Hf", "Hf", "Hf", "Hf", "Hf", "Hf", "Hf", "Hf", "Hf", "Hf", "Hf", "Hf", "Hf", "Hf", "B", "B", "B", "B", "B", "B", "B", "B", "B", "B", "B", "B", "B", "B", "B", "B", "B", "B", "B", "B", "B", "B", "B", "B", "B", "B", "B", "B", "Hf", "Hf", "Hf", "Hf", "Hf", "Hf", "Hf", "Hf", "Hf", "Hf", "Hf", "Hf", "Hf", "Hf", "B", "B", "B", "B", "B", "B", "B", "B", "B", "B", "B", "B", "B", "B", "B", "B", "B", "B", "B", "B", "B", "B", "B", "B", "B", "B", "B", "B", "Cu", "Cu", "Cu", "Cu", "Cu", "Cu", "Cu", "Cu", "Cu", "Cu", "Cu", "Cu", "Cu", "Cu", "Cu", "Au", "Au", "Au", "Au", "Au", "Cu", "Cu", "Cu", "Cu", "Cu", "Cu", "Cu", "Cu", "Cu", "Cu", "Cu", "Cu", "Cu", "Cu", "Cu", "Au", "Au", "Au", "Au", "Au", "Cu", "Cu", "Cu", "Cu", "Cu", "Cu", "Cu", "Cu", "Cu", "Cu", "Cu", "Cu", "Cu", "Cu", "Cu", "Au", "Au", "Au", "Au", "Au", "Cu", "Cu", "Cu", "Cu", "Cu", "Cu", "Cu", "Cu", "Cu", "Cu", "Cu", "Cu", "Cu", "Cu", "Cu", "Au", "Au", "Au", "Au", "Au"], "positions_angstrom": [[-18.794, 0.0, 5.5], [-20.36, 2.713, 5.5], [-15.662, 0.0, 5.5], [-17.228, 2.713, 5.5], [-12.529, 0.0, 5.5], [-14.095, 2.713, 5.5], [-9.397, 0.0, 5.5], [-10.963, 2.713, 5.5], [-6.264, 0.0, 5.5], [-7.831, 2.713, 5.5], [-3.132, 0.0, 5.5], [-4.698, 2.713, 5.5], [0.0, 0.0, 5.5], [-1.566, 2.713, 5.5], [-18.793, 1.808, 7.176], [-20.36, 4.521, 7.176], [-15.661, 1.808, 7.176], [-17.227, 4.521, 7.176], [-12.529, 1.808, 7.176], [-14.095, 4.521, 7.176], [-9.396, 1.808, 7.176], [-10.962, 4.521, 7.176], [-6.264, 1.808, 7.176], [-7.83, 4.521, 7.176], [-3.132, 1.808, 7.176], [-4.698, 4.521, 7.176], [-21.926, 1.808, 7.176], [-1.566, 4.521, 7.176], [-17.228, 0.905, 7.176], [-18.794, 3.617, 7.176], [-14.096, 0.905, 7.176], [-15.662, 3.617, 7.176], [-10.964, 0.905, 7.176], [-12.53, 3.617, 7.176], [-7.831, 0.905, 7.176], [-9.398, 3.617, 7.176], [-4.699, 0.905, 7.176], [-6.265, 3.617, 7.176], [-1.567, 0.905, 7.176], [-3.133, 3.617, 7.176], [-20.361, 0.905, 7.176], [-0.0, 3.617, 7.176], [-18.794, 0.0, 8.914], [-20.36, 2.713, 8.914], [-15.662, 0.0, 8.914], [-17.228, 2.713, 8.914], [-12.529, 0.0, 8.914], [-14.096, 2.713, 8.914], [-9.397, 0.0, 8.914], [-10.963, 2.713, 8.914], [-6.265, 0.0, 8.914], [-7.831, 2.713, 8.914], [-3.132, 0.0, 8.914], [-4.698, 2.713, 8.914], [0.0, 0.0, 8.914], [-1.566, 2.713, 8.914], [-18.794, 1.812, 10.65], [-20.359, 4.526, 10.654], [-15.663, 1.809, 10.65], [-17.226, 4.524, 10.649], [-12.528, 1.811, 10.647], [-14.096, 4.523, 10.645], [-9.399, 1.81, 10.653], [-10.962, 4.523, 10.651], [-6.266, 1.809, 10.65], [-7.833, 4.522, 10.65], [-3.133, 1.812, 10.644], [-4.702, 4.522, 10.648], [0.004, 1.814, 10.648], [-1.563, 4.527, 10.646], [-17.227, 0.906, 10.648], [-18.793, 3.621, 10.649], [-14.097, 0.906, 10.645], [-15.662, 3.619, 10.649], [-10.96, 0.907, 10.653], [-12.528, 3.619, 10.644], [-7.833, 0.905, 10.651], [-9.399, 3.618, 10.653], [-4.701, 0.906, 10.648], [-6.267, 3.617, 10.65], [-1.564, 0.909, 10.643], [-3.135, 3.62, 10.644], [-20.36, 0.909, 10.652], [0.005, 3.623, 10.65], [-18.789, 0.01, 12.377], [-20.346, 2.722, 12.398], [-15.656, 0.0, 12.395], [-17.23, 2.714, 12.384], [-12.531, 0.002, 12.366], [-14.094, 2.718, 12.368], [-9.392, 0.001, 12.398], [-10.973, 2.719, 12.4], [-6.275, -0.001, 12.386], [-7.833, 2.713, 12.379], [-3.133, 0.008, 12.363], [-4.697, 2.713, 12.391], [-0.004, 0.015, 12.396], [-1.563, 2.724, 12.359], [-18.765, 1.806, 14.146], [-20.358, 4.537, 14.049], [-15.655, 1.815, 14.061], [-17.238, 4.53, 14.085], [-12.542, 1.814, 14.081], [-14.084, 4.52, 14.072], [-9.403, 1.811, 14.05], [-10.975, 4.542, 14.088], [-6.28, 1.801, 14.08], [-7.826, 4.514, 14.112], [-3.118, 1.811, 14.039], [-4.688, 4.534, 14.069], [-21.923, 1.854, 14.096], [-1.576, 4.523, 14.078], [-17.221, 0.906, 14.058], [-18.794, 3.635, 14.093], [-14.078, 0.911, 14.067], [-15.662, 3.607, 14.075], [-10.972, 0.912, 14.048], [-12.556, 3.635, 14.082], [-7.851, 0.916, 14.132], [-9.396, 3.599, 14.116], [-4.706, 0.882, 14.091], [-6.265, 3.62, 14.048], [-1.585, 0.938, 14.045], [-3.114, 3.638, 14.055], [-20.351, 0.913, 14.096], [-0.005, 3.63, 14.058], [-8.964, 4.606, 15.977], [-4.559, 8.081, 15.414], [-22.205, 5.626, 15.526], [-17.843, 8.998, 15.999], [-13.415, 6.788, 16.069], [-11.203, 8.418, 15.638], [-6.768, 6.411, 16.034], [-24.313, 4.186, 16.071], [-19.943, 7.445, 15.952], [-15.604, 5.356, 15.479], [-8.978, 7.462, 16.102], [-4.578, 5.365, 16.11], [-22.155, 8.491, 16.098], [-17.77, 6.396, 16.124], [-13.402, 4.215, 16.118], [-11.134, 5.772, 16.224], [-6.682, 9.094, 16.281], [-24.336, 6.896, 16.261], [-20.011, 4.747, 16.276], [-15.563, 8.047, 16.231], [-10.434, 7.088, 18.296], [-6.026, 4.974, 18.327], [-23.589, 8.184, 18.326], [-19.188, 6.032, 18.313], [-14.804, 3.846, 18.318], [-12.63, 5.461, 18.297], [-8.251, 8.701, 18.284], [-3.863, 6.506, 18.31], [-21.436, 4.276, 18.306], [-17.016, 7.623, 18.3], [-10.45, 4.328, 18.225], [-6.071, 7.595, 18.262], [-23.619, 5.398, 18.236], [-19.223, 8.67, 18.225], [-14.833, 6.527, 18.215], [-12.62, 8.166, 18.144], [-8.265, 5.968, 18.168], [-3.914, 3.747, 18.115], [-21.453, 6.961, 18.098], [-17.004, 4.899, 18.126], [-11.934, 4.099, 20.39], [-7.548, 7.354, 20.39], [-25.09, 5.184, 20.39], [-20.704, 8.439, 20.39], [-16.319, 6.269, 20.39], [-9.741, 5.726, 20.39], [-5.356, 8.982, 20.39], [-22.897, 6.811, 20.39], [-18.512, 4.641, 20.39], [-14.126, 7.896, 20.39], [-11.934, 6.812, 20.39], [-7.548, 4.641, 20.39], [-25.09, 7.896, 20.39], [-20.704, 5.726, 20.39], [-16.319, 8.982, 20.39], [-9.741, 8.439, 20.39], [-5.356, 6.269, 20.39], [-22.897, 4.099, 20.39], [-18.512, 7.354, 20.39], [-14.126, 5.184, 20.39], [-9.01, 4.46, 22.536], [-4.625, 7.716, 22.536], [-22.166, 5.546, 22.536], [-17.781, 8.801, 22.536], [-13.396, 6.63, 22.536], [-11.203, 8.258, 22.536], [-6.818, 6.088, 22.536], [-24.359, 3.918, 22.536], [-19.973, 7.173, 22.536], [-15.588, 5.003, 22.536], [-9.01, 7.173, 22.536], [-4.625, 5.003, 22.536], [-22.166, 8.258, 22.536], [-17.781, 6.088, 22.536], [-13.396, 3.918, 22.536], [-11.203, 5.546, 22.536], [-6.818, 8.801, 22.536], [-24.359, 6.631, 22.536], [-19.973, 4.46, 22.536], [-15.588, 7.716, 22.536]]}, "work_of_adhesion_is_capped": "The calculated work to part is larger than the metal's own work of cohesion, so the work of adhesion is the latter. The work to part is the interface's, and a margin of under about 0.1 J/m² doesn't settle which would break first.", "run_times": ["search of a film's placings with PET-MAD (206 atoms): 152 s on 16 vCPUs (Intel Xeon).", "r²SCAN+rVV10 relaxation of a slab, 5 runs (80 to 206 atoms): 111 to 1,974 s each on 16 vCPUs (AMD EPYC, Intel Xeon)."]}